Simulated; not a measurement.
{"formula": "Y3GeN", "space_group": "Cmcm", "property": "phonon-limited electrical resistivity", "method": {"name": "An attempt at harmonic phonons and their coupling to each spin's electrons by linear response in PBEsol, without spin–orbit coupling", "program": "dft", "known_error": "It leaves out magnons and disorder of the spins, and in our tests it gave 0.24 to 0.79 times the measured resistivities of seven magnets that are ordered at 300 K, and Fe's current a polarisation of 21%, against 77% measured in a film (arXiv:2412.20531)."}, "notes": ["It's in PBEsol since we don't run r²SCAN's linear response on magnets.", "The remaining notes are on the crystal's structure and ground state.", "r²SCAN can give a metal moments that are too large, or that the real one lacks, and can choose the wrong order."], "values": {"resistivity_300K_microohm_cm": null}, "structure": {"cell": {"a": 3.686, "b": 12.265, "c": 9.323}, "sites": [["Y", "4c", 0, 0.0562, 0.25], ["Y", "8f", 0, 0.3731, 0.0519], ["Ge", "4c", 0, 0.7462, 0.25], ["N", "4a", 0, 0, 0]], "relaxed_in": "r²SCAN", "starting_structure": "a calculated one from the Alexandria database"}, "ground_state": {"method": "r²SCAN", "program": "dft", "energy_above_hull_meV_per_atom": 81, "magnetic_order": "antiferromagnetic"}, "notes_on_the_results": {"notes": ["No value is given. PBEsol loses its moments, so the response would be of another state than the ground state's. Either state may be the real one."]}, "run_times": {"this_property": ["PBEsol single point (20 atoms, 20 k-points, spin-polarised): 22 s on 4 vCPUs (Intel Xeon).", "PBEsol single point, 2 runs (20 atoms, 216 k-points): 11 s and 31 s (spin-polarised) on 16 vCPUs (Intel Xeon).", "PBEsol relaxation (20 atoms, 96 k-points, spin-polarised, 6 steps): 27 s on 16 vCPUs (Intel Xeon).", "Together these used 20 vCPU-minutes."]}}